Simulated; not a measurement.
{"formula": "MgNi2Pd8", "space_group": "P-1", "property": "electric field gradients and quadrupole couplings", "method": {"name": "r²SCAN", "program": "our DFT code", "known_error": "In our tests on 74 crystals, none a known magnet or with a U, 83 quadrupole couplings lay typically 10% from the measured ones, but small ones can be far off, and in four salts with nearly degenerate d orbitals Fe's Mössbauer splittings were mostly 1.6 to 3 times too large."}, "notes": ["The gradients are for atoms at rest. Vzz is the tensor's principal value of largest size. A coupling is the size of eQVzz/h, for the isotope's tabulated quadrupole moment Q (Stone, IAEA, INDC(NDS)-0833, 2021). A site's number counts its element's sites in the structure's order.", "The gradient at Ni is less sure than the known error says. In our repeats of gradients over 0.3 × 10²¹ V/m² that passed our other checks, our DFT code's and VASP's sizes differed by over a quarter at 17 of 48 sites of Ni and 12 of 44 of Ir, against 4% of all others.", "The gradients are those of the magnetic state, whose order, uneven filling of the orbitals or slight distortion can give a site a gradient or an asymmetry that the structure's symmetry forbids. Where it makes a site's atoms differ, the largest is given. An NQR line leaves out the hyperfine field of that order, which would split it.", "The remaining notes are on the crystal's structure and ground state.", "r²SCAN can give a metal moments that are too large, or that the real one lacks, and can choose the wrong order."], "caution": "Some of these results are doubtful; see the notes after them.", "values": {"sites": {"Mg": {"Vzz_1e21_V_per_m2": 0.17, "asymmetry": 0.28, "Vzz_axis": "at 73° to its shortest bond (to Pd)", "isotope": "25Mg", "quadrupole_coupling_size_MHz": 0.835, "highest_NQR_line_MHz": 0.247}, "Ni": {"Vzz_1e21_V_per_m2": 1.69, "asymmetry": 0.77, "isotope": "61Ni", "quadrupole_coupling_size_MHz": 6.61, "highest_NQR_line_MHz": 3.62}, "Pd1": {"Vzz_1e21_V_per_m2": -1.1, "asymmetry": 0.54, "isotope": "105Pd", "quadrupole_coupling_size_MHz": 17.5, "highest_NQR_line_MHz": 5.0}, "Pd2": {"Vzz_1e21_V_per_m2": 1.62, "asymmetry": 0.18, "isotope": "105Pd", "quadrupole_coupling_size_MHz": 25.8, "highest_NQR_line_MHz": 7.69}, "Pd3": {"Vzz_1e21_V_per_m2": -2.49, "asymmetry": 0.79, "isotope": "105Pd", "quadrupole_coupling_size_MHz": 39.8, "highest_NQR_line_MHz": 10.9}, "Pd4": {"Vzz_1e21_V_per_m2": 1.69, "asymmetry": 0.39, "isotope": "105Pd", "quadrupole_coupling_size_MHz": 27.0, "highest_NQR_line_MHz": 7.89}}}, "structure": {"cell": {"a": 4.745, "b": 4.749, "c": 7.211, "alpha": 82.4, "beta": 88.93, "gamma": 80.09}, "sites": [["Mg", "1a", 0, 0, 0], ["Ni", "2i", 0.2791, 0.3615, 0.5487], ["Pd", "2i", 0.0841, 0.4409, 0.1949], ["Pd", "2i", 0.1821, 0.8807, 0.3744], ["Pd", "2i", 0.3735, 0.8324, 0.7223], ["Pd", "2i", 0.4535, 0.2806, 0.9065]], "relaxed_in": "r²SCAN", "starting_structure": "a calculated one from the Alexandria database"}, "ground_state": {"method": "r²SCAN", "program": "our DFT code", "energy_above_hull_meV_per_atom": 39, "magnetic_order": "ferromagnetic"}, "notes_on_the_results": {"notes": ["At Mg, a coarser mesh of k-points changes the gradient by 6%.", "The gradient at Pd1, Pd2, Pd3 and Pd4 is what is left of large parts that cancel. In our repeats of gradients over 0.3 × 10²¹ V/m² that passed our other checks, our DFT code's and VASP's sizes differed by over a quarter at 3 of 36 sites of Pd and 12 of 55 of Pt.", "At Ni, Pd1, Pd2, Pd3 and Pd4, a coarser mesh of k-points may change the gradient by up to a quarter, or by 0.04 × 10²¹ V/m² where it is small."]}, "run_times": {"this_property": ["Our DFT code, r²SCAN single point with electric field gradients, 2 runs (11 atoms, spin-polarised): 5.3 min (560 k-points) and 14 min (1,320 k-points) on 16 vCPUs (Intel Xeon)."]}}